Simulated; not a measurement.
{"formula": "Pd4Au5Bi", "space_group": "C2/m", "property": "orbital make-up of the electronic states", "method": {"name": "r²SCAN, with Löwdin's projections of the states", "program": "our DFT code", "known_error": "In our tests on 61 crystals, our DFT code and VASP agreed within 0.05 eV on a centre and 1 point on a share nine times in ten, but another choice of orbitals often changes a share by 10 to 60% of itself, and typically moves a centre by 0.1 eV, or by 0.3 for an early metal's d and 0.7 for a metal's p."}, "notes": ["Our DFT code projects the states on free atoms' orbitals, made orthogonal by Löwdin's method, and our own script averages over energy, so counts and shares are approximate.", "A shell's centre is the mean energy of the middle 80% of its filled states, over all its element's atoms, and its marks are the means around their 10% and 90% points. Its count includes its share of the bonds, so a formally empty shell has one too.", "Energies are from the Fermi level, and states are counted down to −12 eV, or −17 for Bi 6s and Bi 6p. A shell may have gaps between its marks, so its centre is a mean and needn't be a level. Weight in a distant band can pull a mark far out, and the centre too.", "Densities of states are of both spins, and are converged to about 5%, except beside narrow peaks and in dips. Those at the Fermi level are averaged over about 0.1 eV, so beside a steep edge they take in its tail.", "The rest of the states lies in shells that aren't named, such as most elements' outer s, or in no orbital, as between the atoms. Most metals' empty p shells aren't projected on, so their neighbours' counts and shares take in part of that weight.", "These states are calculated without spin–orbit coupling, which would split Au 5d and Bi 6p."], "values": {"filled_shells": {"Pd 4d": {"electrons_per_atom": 9.4, "centre_eV": -2.54, "lower_mark_eV": -5.0, "upper_mark_eV": -1.0}, "Au 5d": {"electrons_per_atom": 9.8, "centre_eV": -3.88, "lower_mark_eV": -5.5, "upper_mark_eV": -1.7}, "Bi 6s": {"electrons_per_atom": 1.8, "centre_eV": -11.34, "lower_mark_eV": -12.3, "upper_mark_eV": -3.0}, "Bi 6p": {"electrons_per_atom": 3.0, "centre_eV": -4.18, "lower_mark_eV": -6.3, "upper_mark_eV": -0.8}}, "states_at_the_fermi_level_per_eV_per_atom": 0.31, "mean_states_per_eV_per_atom_in_ranges_from_the_fermi_level": {"−1.5 to 0 eV": 1.05, "−0.3 to 0 eV": 0.36, "0 to 0.3 eV": 0.3, "0 to 1.5 eV": 0.34}, "shares_at_the_fermi_level_percent": {"Pd 4d": 35, "Au 5d": 15, "Bi 6p": 15, "Bi 6s": 2, "the rest": 33}, "states_at_the_fermi_level_per_eV_per_atom_of_its_element": {"Pd 4d": 0.27, "Au 5d": 0.094, "Bi 6s": 0.062, "Bi 6p": 0.45}}, "structure": {"cell": {"a": 13.904, "b": 4.275, "c": 6.95, "beta": 117.8}, "sites": [["Pd", "4i", 0.1781, 0, 0.9225], ["Pd", "4i", 0.4762, 0, 0.2429], ["Au", "2a", 0, 0, 0], ["Au", "4i", 0.3086, 0, 0.3754], ["Au", "4i", 0.3381, 0, 0.7987], ["Bi", "2c", 0, 0, 0.5]], "relaxed_in": "r²SCAN", "starting_structure": "a calculated one from the Alexandria database"}, "ground_state": {"method": "r²SCAN", "program": "our DFT code", "energy_above_hull_meV_per_atom": 95, "magnetic_order": "none"}, "notes_on_the_results": {"notes": ["Within 1.5 eV of the Fermi level the density of states, per eV and atom and averaged over about 0.1 eV, is highest (1.99) at −1.20 eV. Within 1.5 eV of the Fermi level it is lowest (0.29) at +0.15 eV."]}, "run_times": {"this_property": ["Our DFT code, r²SCAN single point with density of states (10 atoms, 486 k-points, 2,816-point k-mesh for the density of states): 1.7 min on 16 vCPUs (Intel Xeon)."]}}